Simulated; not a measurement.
{"formula": "Ca3Co2Si4O14", "space_group": "Cm", "property": "effective masses", "method": {"name": "r²SCAN+U without spin–orbit coupling or phonons, as the bare bands' conductivity masses, averaged over each edge's carriers at 300 K", "program": "The DFT code and BoltzTraP2 26.3.1"}, "notes": ["A carrier's mass is the harmonic mean over directions.", "The distance to the next band is the least at one k-point, among the states within 0.1 eV of the edge.", "The moments are held in their order, which a real crystal may have lost at 300 K. Another order, even of nearly the same energy, can halve or double a heavy mass.", "Values are capped at 50 mₑ. A heavier mass is only rough, and the interpolation's noise can make it far too light.", "These masses can depend strongly on the U, and with the same U two codes differed by a quarter in one of our tests. Real carriers in such a crystal may hop as small polarons, which are left out.", "Coordinates of k are in the reciprocal axes of the conventional cell.", "The remaining notes are on the crystal's structure and ground state.", "In our tests on oxides, the gap in r²SCAN with a U missed measured ones by 0.5 eV on average, and was about as often too wide as too narrow.", "r²SCAN+U can choose the wrong magnetic order, or give one to a crystal that really has none."], "caution": "Some of these results are doubtful; see the notes after them.", "values": {"electron_mass_mₑ": 32, "electron_masses_by_direction_mₑ": {"along a": 21, "along b": 22, "along c": "over 50"}, "electron_density_of_states_mass_mₑ": 19, "effective_density_of_conduction_states_at_300_K_per_cm3": 2.1e+21, "conduction_bottom_at": "zone-boundary point k = (0, 0, 0.5)", "distance_to_the_next_conduction_band_of_its_spin_eV": 0.66, "hole_mass_mₑ": 5.5, "hole_masses_by_direction_mₑ": {"at 4° from the normal to the ab plane": 2.6, "at 4° from a": 7.6, "along b": 41}, "hole_density_of_states_mass_mₑ": 7.1, "effective_density_of_valence_states_at_300_K_per_cm3": 4.8e+20, "valence_top_at": "zone-boundary point k = (1, 0, −0.5)", "distance_to_the_next_valence_band_of_its_spin_eV": 0.01}, "structure": {"cell": {"a": 11.139, "b": 10.932, "c": 5.07, "beta": 91.44}, "sites": [["Ca", "2a", 0, 0, 0], ["Ca", "4b", 0.1466, 0.3336, 0.9909], ["Co", "4b", 0.3988, 0.2514, 0.4978], ["Si", "2a", 0.5244, 0, 0.4621], ["Si", "2a", 0.7985, 0, 0.4302], ["Si", "4b", 0.1442, 0.1414, 0.5393], ["O", "2a", 0.1556, 0, 0.6465], ["O", "2a", 0.5484, 0, 0.7717], ["O", "2a", 0.6579, 0, 0.3141], ["O", "2a", 0.8147, 0, 0.7412], ["O", "4b", 0.0292, 0.1932, 0.7087], ["O", "4b", 0.1238, 0.1521, 0.2301], ["O", "4b", 0.2558, 0.2215, 0.6645], ["O", "4b", 0.353, 0.3813, 0.2746], ["O", "4b", 0.4645, 0.1217, 0.33]], "relaxed_in": "r²SCAN+U (U = 2.3 eV on Co)", "starting_structure": "a calculated one from the Materials Project"}, "ground_state": {"method": "r²SCAN+U", "program": "dft", "energy_above_hull_meV_per_atom": 81, "magnetic_order": "antiferromagnetic"}, "notes_on_the_results": {"notes": ["Electrons, whose edge lies at the zone-boundary point k = (0, 0, 0.5): 21.0 mₑ along a, 21.5 along b and 2800 along c, with a harmonic mean of 31.7. Their density-of-states mass, with all bands and valleys, is 19.0 mₑ. At the edge's own wavevector, the next band of its spin lies 0.76 eV higher. Among the states within 0.1 eV of the edge, that vertical distance falls to about 0.66 eV.", "The gap of these bands, 1.95 eV, is well under HSE06's, 3.34, but HSE06 can overstate the gaps of such compounds, so either may be the nearer."], "on_the_method": {"known_error": "We have no test on magnets or on bands as narrow as its electrons' and holes', whose masses depend strongly on the functional and the U, and whose real carriers often hop as small polarons."}}, "run_times": {"this_property": ["r²SCAN+U single point with band energies, 6 runs (23 atoms, 128 k-points, spin-polarised): from 38 s (bands at 1 k-point) to 2.0 min (bands at 320 k-points) on 16 vCPUs (AMD EPYC), summing to 9.0 min.", "BoltzTraP2, band interpolation and Boltzmann transport (23 atoms, 16 bands, 571 irreducible k-points): 13 s on 4 vCPUs (AMD EPYC).", "Together these used 2.4 vCPU-hours."]}}